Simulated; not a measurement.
{"formula": "Rb2BaCdP2", "space_group": "Pmc2_1", "property": "relaxed structure and formation energy", "method": {"name": "r²SCAN+rVV10", "program": "dft"}, "notes": ["A learned potential took the relaxation's first steps, and DFT finished it. No distortion of lower symmetry was looked for, except any that an order of spins or orbitals brings, so the crystal may be unstable against one.", "The hull is built from a list of measured and predicted phases of these elements, in the same method. Most of those were relaxed by a learned potential and then loosely by DFT, which in a few left the potential's cell as it was.", "A label such as Rb1 counts that element's sites, in the structure's order.", "The formation energy is relative to bcc Rb, bcc Ba, hcp Cd and black P (measured enthalpies usually start from red P or else from white P, which lies higher).", "Our list of phases has no other structure of this formula, so none was compared."], "caution": "Some of these results are doubtful; see the notes after them.", "structure": {"cell": {"a": 4.591, "b": 9.344, "c": 8.684}, "sites": [["Rb", "2a", 0, 0.1714, 0], ["Rb", "2b", 0.5, 0.0768, 0.3179], ["Ba", "2a", 0, 0.4599, 0.3725], ["Cd", "2b", 0.5, 0.3173, 0.6543], ["P", "2a", 0, 0.1794, 0.6155], ["P", "2b", 0.5, 0.4052, 0.1035]], "relaxed_in": "r²SCAN+rVV10", "before_relaxation": {"source": "a calculated one from the Alexandria database", "space_group": "Pmc2_1", "cell": {"a": 4.621, "b": 9.551, "c": 8.871}, "sites": [["Rb", "2a", 0, 0.1767, 0], ["Rb", "2b", 0.5, 0.0816, 0.3228], ["Ba", "2a", 0, 0.4566, 0.379], ["Cd", "2b", 0.5, 0.3155, 0.6579], ["P", "2a", 0, 0.1766, 0.6175], ["P", "2b", 0.5, 0.4091, 0.1108]]}}, "values": {"formation_energy_eV_per_atom": -0.691, "energy_above_hull_meV_per_atom": 16, "cohesive_energy_eV_per_atom": 2.74, "band_gap_eV": 0.41, "gap_is_direct": false, "least_direct_gap_eV": 0.45, "density_g_per_cm3": 4.3, "volume_Å3_per_atom": 31.04, "magnetic_order": "none", "dimensions_of_bonding": 3, "is_polar": true, "nearest_neighbours_Å": {"Cd–P": 2.63, "Rb–P": 3.29, "Ba–P": 3.3}, "neighbours": {"Rb1": "4 P (2 at 3.29, 1 at 3.34 and 1 at 3.43 Å) [RbP₄, with angles of 88, 105, 108 and 124°]", "Rb2": "5 P (3 at 3.59 and 2 at 3.75 Å), 4 Rb (2 at 3.63 and 2 at 3.70 Å) and 1 Cd at 3.69 Å", "Ba": "5 P (2 at 3.30, 2 at 3.31 and 1 at 3.36 Å) [BaP₅ square pyramid; 1 more P at 4.04 Å]", "Cd": "3 P (1 at 2.63 and 2 at 2.65 Å) [CdP₃, with angles of 117 and 120°]", "P1": "2 Cd at 2.65 Å (120° apart), 6 Rb at 3.34 to 3.75 Å and 1 Ba at 3.36 Å", "P2": "1 Cd at 2.63 Å, 3 Rb (2 at 3.29 and 1 at 3.59 Å) and 4 Ba (2 at 3.30 and 2 at 3.31 Å)"}, "shortest_distances_of_other_pairs_Å": {"Ba–Cd": 3.61, "Rb–Ba": 3.62}, "lowest_mixture_of_other_formulas": [{"formula": "Rb4CdP2", "space_group": "R-3m", "share_of_atoms": 0.583, "formation_energy_eV_per_atom": -0.434, "structure_is_by_analogy": true}, {"formula": "Ba2CdP2", "space_group": "Cmc2_1", "share_of_atoms": 0.417, "formation_energy_eV_per_atom": -1.088, "structure_is_by_analogy": true}], "energy_above_that_mixture_meV_per_atom": 16}, "notes_on_the_results": {"notes": ["With a gap as narrow as this crystal's, r²SCAN+rVV10 can put the wrong valley lowest, as it does in Ge.", "Through its 5 P, Ba shares edges with 4 Ba and 2 Cd, and corners with 4 Ba (Ba–P–Ba 148°) and 2 Cd. Through its 3 P, Cd shares edges with 2 Ba, and corners with 2 Ba and 2 Cd (Cd–P–Cd 120°). That count leaves out Rb.", "No moments survive from a start with parallel spins.", "The band gap is indirect, from the zone-boundary point k = (0, 0.5, 0) to Γ. The least direct gap lies at Γ. Here k is in the reciprocal axes of the conventional cell.", "In r²SCAN+rVV10, a gap as narrow as this crystal's is often half the real one, or less."], "on_the_method": {"known_error": "On compounds with a large volume per atom in our tests, it missed measured formation enthalpies by 0.06 eV per atom and volumes by 1.7% on average. Its competing phases and elements may have used any of our builds. Put on one zero, their energies agreed within 0.13 meV per atom in nine of ten, but about one magnetic run in fifty ended in another state."}}, "run_times": {"relaxation_and_ground_state": ["The learned potential PET-MAD, first guess at the structure, which DFT may not use (12 atoms): 17 s on 4 vCPUs (Intel Xeon).", "r²SCAN+rVV10 single point, 3 runs (12 atoms): from 11 s (128 k-points) to 32 s (108 k-points) on 4 vCPUs, summing to 62 s.", "r²SCAN+rVV10 relaxation (12 atoms, 60 k-points, 6 steps): 11 s on 16 vCPUs (Intel Xeon).", "r²SCAN+rVV10 single point with band energies (12 atoms, 72 k-points, bands at 97 k-points): 19 s on 16 vCPUs (Intel Xeon).", "r²SCAN+rVV10 single point with band energies, 2 runs (12 atoms, 72 k-points): 11 s (bands at 16 k-points) and 18 s (bands at 8 k-points) on 4 vCPUs.", "Together these used 15 vCPU-minutes."]}}